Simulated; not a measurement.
{"formula": "Tl8Bi", "space_group": "I4/mmm", "property": "relaxed structure and formation energy", "method": {"name": "r²SCAN", "program": "our DFT code", "known_error": "On alloys and other crystals with few anions or none in our tests, it missed measured formation enthalpies by 0.05 eV per atom and volumes by 1.5% on average. Its competing phases and elements may have used any of our builds. Put on one zero, their energies agreed within 0.13 meV per atom in nine of ten, but about one magnetic run in fifty ended in another state."}, "notes": ["A learned potential took the relaxation's first steps, and DFT finished it. No distortion of lower symmetry was looked for, except any that an order of spins or orbitals brings, so the crystal may be unstable against one.", "The values with spin–orbit coupling rest on a further run, with no atom moved. All the others leave it out. In our tests on six compounds, our DFT code and VASP differed by 0.01 eV per atom on average in the coupling's effect on the formation energy.", "The hull is built from a list of measured and predicted phases of these elements, in the same method. Most of those were relaxed by a learned potential and then loosely by DFT, which in a few left the potential's cell as it was.", "Without spin–orbit coupling, which lowers free atoms of Tl, Pb, Bi and Po, the cohesive energy is too high.", "The states at the Fermi level are averaged over about 0.1 eV.", "A label such as Tl1 counts that element's sites, in the structure's order.", "The formation energy is relative to hcp Tl and rhombohedral Bi."], "caution": "Some of these results are doubtful; see the notes after them.", "structure": {"cell": {"a": 11.103, "c": 4.463}, "sites": [["Tl", "8h", 0.3358, 0.3358, 0], ["Tl", "8i", 0.3321, 0, 0], ["Bi", "2a", 0, 0, 0]], "relaxed_in": "r²SCAN", "before_relaxation": {"source": "a calculated one from the Alexandria database", "space_group": "I4/mmm", "cell": {"a": 10.455, "c": 5.134}, "sites": [["Tl", "8h", 0.3352, 0.3352, 0], ["Tl", "8i", 0.3325, 0, 0], ["Bi", "2a", 0, 0, 0]]}}, "values": {"formation_energy_eV_per_atom": -0.006, "energy_above_hull_meV_per_atom": 10, "cohesive_energy_eV_per_atom": 2.11, "band_gap_eV": 0.0, "states_at_fermi_level_per_eV_per_atom": 0.44, "unenhanced_sommerfeld_coefficient_mJ_per_K2_per_mol_of_atoms": 1.04, "density_g_per_cm3": 11.13, "volume_Å3_per_atom": 30.56, "magnetic_order": "none", "formation_energy_with_spin_orbit_eV_per_atom": -0.017, "band_gap_with_spin_orbit_eV": 0.0, "states_at_fermi_level_with_spin_orbit_per_eV_per_atom": 0.43, "dimensions_of_bonding": 3, "is_polar": false, "nearest_neighbours_Å": {"Tl–Bi": 3.41, "Tl–Tl": 3.43}, "neighbours": {"Tl1": "2 Bi at 3.41 Å and 10 Tl at 3.43 to 3.73 Å [cuboctahedron]", "Tl2": "11 Tl (4 at 3.43, 4 at 3.45 and 3 at 3.73 Å) and 1 Bi at 3.69 Å [cuboctahedron]", "Bi": "12 Tl (8 at 3.41 and 4 at 3.69 Å) [cuboctahedron]"}, "lowest_mixture_of_other_formulas": [{"formula": "Tl5Bi", "space_group": "Cmmm", "share_of_atoms": 0.667, "formation_energy_eV_per_atom": -0.024, "structure_is_by_analogy": true}, {"formula": "Tl", "share_of_atoms": 0.333}], "energy_above_that_mixture_meV_per_atom": 10}, "notes_on_the_results": {"notes": ["The crystal's relaxation moved far from the starting structure.", "Another structure of this formula, one from Alexandria in space group I4/mmm too, with much the same sites, lies 9 meV per atom above the crystal.", "No moments survive from a start with parallel spins."]}, "run_times": {"relaxation_and_ground_state": ["The learned potential PET-MAD, first guess at the structure, which DFT may not use (9 atoms): 13 s on 4 vCPUs (AMD EPYC).", "Our DFT code, r²SCAN single point, 3 runs (9 atoms): from 10 s (160 k-points, light settings) to 16 s (160 k-points, spin-polarised, light settings) on 4 vCPUs (Intel Xeon), summing to 39 s.", "Our DFT code, r²SCAN relaxation, 2 runs (9 atoms): 14 s (160 k-points, 9 steps) and 19 s (320 k-points, 8 steps) on 16 vCPUs (Intel Xeon).", "Our DFT code, r²SCAN single point with band energies (9 atoms, 160 k-points, bands at 129 k-points): 21 s on 16 vCPUs (Intel Xeon).", "Our DFT code, r²SCAN single point with density of states (9 atoms, 81 k-points, 648-point k-mesh for the density of states): 21 s on 4 vCPUs (Intel Xeon).", "Our DFT code, r²SCAN+SOC single point with density of states (9 atoms, 81 k-points, 648-point k-mesh for the density of states): 25 s on 16 vCPUs (Intel Xeon).", "Together these used 26 vCPU-minutes."]}}